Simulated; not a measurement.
{"formula": "Cu2ZnMnS4", "space_group": "I-42m", "property": "orbital make-up of the electronic states", "method": {"name": "r²SCAN, with Löwdin's projections of the states", "program": "our DFT code", "known_error": "In our tests on 61 crystals, our DFT code and VASP agreed within 0.05 eV on a centre and 1 point on a share nine times in ten, but another choice of orbitals often changes a share by 10 to 60% of itself, and typically moves a centre by 0.1 eV, or by 0.3 for an early metal's d and 0.7 for a metal's p."}, "notes": ["Our DFT code projects the states on free atoms' orbitals, made orthogonal by Löwdin's method, and our own script averages over energy, so counts and shares are approximate.", "A shell's centre is the mean energy of the middle 80% of its filled states, over all its element's atoms, and its marks are the means around their 10% and 90% points. Its count includes its share of the bonds, so a formally empty shell has one too.", "In our tests against measurement (in arXiv:1505.05245 and arXiv:2007.11150), r²SCAN put the d states of Zn and Cd 1.6 to 3.2 eV too high.", "Energies are from the Fermi level, and states are counted down to −12 eV, or −17 for Zn 3d and S 3p. A shell may have gaps between its marks, so its centre is a mean and needn't be a level. Weight in a distant band can pull a mark far out, and the centre too.", "Densities of states are of both spins, and are converged to about 5%, except beside narrow peaks and in dips. Those at the Fermi level are averaged over about 0.1 eV, so beside a steep edge they take in its tail.", "The rest of the states lies in shells that aren't named, such as most elements' outer s, or in no orbital, as between the atoms. Most metals' empty p shells aren't projected on, so their neighbours' counts and shares take in part of that weight.", "The remaining notes are on the crystal's structure and ground state.", "Without a U, r²SCAN can turn an insulating sulfide or selenide with moments into a metal, as r²SCAN did GaV₄S₈ in our tests, though most such metals had no gap in HSE06 either.", "r²SCAN can give a metal moments that are too large, or that the real one lacks, and can choose the wrong order."], "caution": "The crystal's structure or ground state is in some doubt; see the notes after the results.", "structure": {"cell": {"a": 5.303, "c": 10.574}, "sites": [["Cu", "4d", 0, 0.5, 0.25], ["Zn", "2a", 0, 0, 0], ["Mn", "2b", 0, 0, 0.5], ["S", "8i", 0.2482, 0.2482, 0.3712]], "relaxed_in": "r²SCAN", "starting_structure": "a calculated one from the Alexandria database"}, "values": {"filled_shells": {"Cu 3d": {"electrons_per_atom": 9.6, "centre_eV": -2.36, "lower_mark_eV": -4.1, "upper_mark_eV": -0.8}, "Zn 3d": {"electrons_per_atom": 10.0, "centre_eV": -6.75, "lower_mark_eV": -6.9, "upper_mark_eV": -5.8}, "Mn 3d": {"electrons_per_atom": 5.3, "centre_eV": -2.85, "lower_mark_eV": -4.5, "upper_mark_eV": -0.8}, "S 3p": {"electrons_per_atom": 5.0, "centre_eV": -3.41, "lower_mark_eV": -5.5, "upper_mark_eV": -0.7}}, "states_at_the_fermi_level_per_eV_per_atom": 0.34, "mean_states_per_eV_per_atom_in_ranges_from_the_fermi_level": {"−1.5 to 0 eV": 0.85, "−0.3 to 0 eV": 0.4, "0 to 0.3 eV": 0.33, "0 to 1.5 eV": 0.17}, "shares_at_the_fermi_level_percent": {"S 3p": 51, "Cu 3d": 32, "Mn 3d": 11, "the rest": 5}, "states_at_the_fermi_level_per_eV_per_atom_of_its_element": {"Cu 3d": 0.44, "Zn 3d": 0.013, "Mn 3d": 0.3, "S 3p": 0.35}}, "ground_state": {"method": "r²SCAN", "program": "our DFT code", "energy_above_hull_meV_per_atom": 33, "magnetic_order": "ferrimagnetic"}, "notes_on_the_results": {"notes": ["Within 1.5 eV of the Fermi level the density of states, per eV and atom and averaged over about 0.1 eV, is highest (1.04) at −1.10 eV. It stays above half of that from −2.73 to −0.23 eV, which reaches beyond those 1.5 eV. Within 1.5 eV of the Fermi level it is lowest (0.000) at the upper end of that range.", "The remaining notes are on the crystal's structure and ground state.", "The Mn ions lie on a symmetry axis and, by a rough count from the net moment, may have their d level partly filled. Uniform strains that split it led to no clearly lower state, but no run started from a Jahn–Teller distortion that alternates from ion to ion. So r²SCAN could have missed a gap that needs such a distortion, or an order of the orbitals or charges."]}, "run_times": {"this_property": ["Our DFT code, r²SCAN single point with density of states (8 atoms, 8×8×8 k-mesh, 14×14×14 k-mesh for the density of states, spin-polarised): 72 s on 16 vCPUs (AMD EPYC)."]}}